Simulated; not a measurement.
{"formula": "AgCu2SbS4", "space_group": "I-42m", "property": "point defect", "of": {"defect": "Mg on Cu's site"}, "method": {"name": "r²SCAN supercell at one k-point, searched from several starting structures in PBEsol, corrected for its size, and set against HSE06's band edges", "program": "VASP 6.6.1, with our DFT code for the band edges and the permittivity, and pydefect 0.10.1 for the correction", "known_error": "Twenty donors' levels were 0.15 eV from measured ones on average, but the seven deeper than 0.1 eV were 0.4 off and the worst 1.4; formation energies were 0.5 eV off for Schottky and Frenkel pairs, nearly all in halides, and a like calculation of neutral oxygen vacancies was 0.8 eV off; those tests had no host whose gap r²SCAN closes."}, "notes": ["Charges from +1 to −1 were calculated, in a supercell of 48 atoms whose images lie 10.3 Å apart. There, at one mean-value k-point, away from Γ, VASP relaxed ten defect structures with PBEsol, and then, with r²SCAN, the best at each charge that the defect held. A relaxation stops, often at its first step in the second functional, once it is predicted to gain under 4 meV more in the first or 8 meV in the second, and that gain is counted. One that runs out of steps may have up to 50 meV left. The size correction (after Kumagai and Oba) uses a static permittivity of 14.9 to 19.5 by axis, from our DFT code's perturbation theory with r²SCAN. That functional gives this crystal next to no gap, so the permittivity is a rough one, from a coarse k-mesh that avoids the points of high symmetry.", "The values leave out spin–orbit coupling.", "The remaining notes are on the crystal's structure and ground state.", "r²SCAN puts Cu's and Ag's filled d levels too high, so such a compound's gap is typically 0.6 to 1.1 eV too narrow, and can close."], "caution": "Some of these results are doubtful; see the notes after them.", "structure": {"cell": {"a": 5.579, "c": 10.71}, "sites": [["Ag", "2a", 0, 0, 0], ["Cu", "4d", 0, 0.5, 0.25], ["Sb", "2b", 0, 0, 0.5], ["S", "8i", 0.2402, 0.2402, 0.3603]], "relaxed_in": "r²SCAN", "starting_structure": "a calculated one from the Alexandria database"}, "values": {"host_band_gap_eV": 0.71, "stable_charges": [1, 0], "further_charges_may_be_stable": true, "transition_levels": [{"charges": "+1/0", "above_valence_band_eV": null, "below_conduction_band_eV": null}], "formation_energy_with_fermi_level_at_valence_band_top_eV": {"+1": 0.18, "0": null}, "formation_energy_with_fermi_level_in_mid_gap_eV": 0.53, "growth_for_these_energies": {"favours_the_defect": "most", "chemical_potentials_from_elements_at_0_K_eV": {"Mg": -3.34, "Cu": -0.57}, "in_equilibrium_with": ["the phases into which the crystal would decompose, in its place", "solid CuS from our own calculations", "solid MgS from the Materials Project"]}}, "ground_state": {"method": "r²SCAN", "program": "our DFT code", "energy_above_hull_meV_per_atom": 18, "magnetic_order": "none"}, "notes_on_the_results": {"notes": ["Aligned by the mean electrostatic potential, HSE06's valence-band top lies 0.56 eV below r²SCAN's, and its conduction-band bottom 0.14 eV above r²SCAN's, whose gap is 0.00 eV with the supercell's settings. Since its bands meet or nearly do, r²SCAN's edges needn't be the same states as HSE06's, so whatever rests on them is rough. Unless it is said below, a deep level stays put while those edges move, so its depth changes by that edge's shift.", "The level (+1/0) isn't settled: at a charge of 0, not every starting structure settled in the search for a distortion that traps its electron. It isn't known whether the defect can turn negative.", "At a charge of +1, it has 4 S at 2.44 Å, where Cu had 4 S at 2.30 Å.", "These energies put the crystal 18 meV per atom above its competing phases of other formulas, which is within the functional's error, so it is taken as level with them, which narrows the chemical potentials' range or fixes them.", "At a charge of −1 the extra electrons spread widely from each of the search's usual starting structures that settled in PBEsol, whose conduction band lies too low. So four distorted starting structures were relaxed again at a k-point where that band lies 0.16 eV higher. None gave a settled structure with those electrons localised in the gap. A DX centre isn't ruled out.", "These further numbers aren't settled. With a calculated band mass of 0.098 free-electron masses, a hydrogen-like model would bind the electron at a charge of 0 by under 0.01 eV.", "These numbers aren't settled, and are only for information. With the Fermi level at the valence-band top, the formation energy came out at 0.88 eV or less at a charge of 0. A bound isn't a run's energy, but that of the next charge with a weakly bound carrier added.", "With so narrow a gap in r²SCAN the bands are far from parabolic, so the band mass is rough, and so is a shallow level's depth. Only the nearest neighbours are listed, so longer bonds may be left out."]}, "run_times": {"this_property": ["Our DFT code, r²SCAN single point (8 atoms, 75 k-points): 9 s on 4 vCPUs (AMD EPYC).", "Our DFT code, HSE06 single point with band energies, 2 runs (8 atoms, 5×5×5 k-mesh): 37 s (bands at 2 k-points) and 1.8 min (bands at 3 k-points) on 16 vCPUs (AMD EPYC).", "Our DFT code, HSE06 single point (8 atoms, 5×5×5 k-mesh): 39 s on 16 vCPUs (AMD EPYC).", "Our DFT code, r²SCAN single point with band energies (8 atoms, 147 k-points, bands at 4 k-points): 6 s on 4 vCPUs (AMD EPYC 9R45).", "Our DFT code, r²SCAN DFPT permittivity and Born charges with their ground state (8 atoms, 75 k-points): 9.4 min on 4 vCPUs (Intel Xeon 6975P-C).", "Our DFT code, r²SCAN DFPT Γ-point phonons with their ground state (8 atoms, 75 k-points): 47 min on 4 vCPUs (Intel Xeon Platinum 8259CL).", "pydefect, finite-size charge corrections, 9 runs: 2 to 3 s each on 4 vCPUs, summing to 19 s.", "Its runs, timed or not, include those on the perfect crystal, and any on an element, but not those behind its hull of competing phases."]}}